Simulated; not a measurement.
{"formula": "BaCa2In6O12", "space_group": "P-6", "property": "phonon spectrum", "method": {"name": "harmonic phonons by finite displacements in r²SCAN", "program": "The DFT code for the forces and phonopy 4.13 for the interpolation, with our own scripts for the force constants and sums", "known_error": "In our tests of r²SCAN on insulators without moments, the highest optical frequency at Γ, without any longitudinal shift, was typically 1.3% from the measured one (91 crystals) and the entropy at 298 K 1.2% (62), with nine in ten within about 6 and 4%, but one soft polar mode was 30% too low."}, "notes": ["The force constants are from frozen waves at 6 distinct wavevectors, on a superlattice that is at least 12 Å across.", "The LO–TO splitting is from Born charges and ε∞ found by perturbation theory with r²SCAN.", "The optical frequencies at Γ are without the shift of the longitudinal modes.", "The sums over the modes are given whether or not the crystal survives to each temperature, and leave out anharmonicity and thermal expansion.", "An instability between the calculated wavevectors could be missed, as could a weak one to a uniform strain.", "The Debye temperature is that of a Debye spectrum with the same mean frequency, and can lie far from the usual one, which rests on the sound waves.", "The dispersion's lines are in the reciprocal axes of the conventional cell, and run from Γ up to the wave that doubles the primitive cell. A point with * is interpolated, which is least sure for the lowest branches, and can make a real mode imaginary. At ζ = 0 the longitudinal modes have their shift for that direction.", "The remaining notes are on the crystal's structure and ground state.", "The gap in r²SCAN is typically 20 to 30% too narrow, by our tests."], "values": {"has_imaginary_modes": false, "highest_frequency_cm-1": 620, "optical_frequencies_at_gamma_cm-1": [47, 81, 81, 91, 91, 99, 99, 105, 109, 116, 126, 126, 135, 135, 146, 150, 186, 186, 191, 203, 220, 220, 228, 251, 251, 277, 277, 282, 282, 284, 284, 302, 340, 340, 340, 351, 351, 360, 364, 374, 374, 382, 383, 383, 396, 432, 432, 440, 446, 446, 465, 492, 492, 518, 531, 550, 550, 595, 612, 612], "highest_longitudinal_frequency_at_gamma_cm-1": 618, "frequencies_at_zone_boundary_cm-1": {"M": [42, 54, 56, 58, 67, 83, 83, 95, 103, 105, 110, 110, 112, 119, 133, 137, 147, 149, 149, 164, 179, 186, 196, 203, 227, 233, 250, 265, 268, 275, 284, 289, 296, 297, 313, 338, 341, 343, 344, 351, 363, 368, 374, 375, 383, 388, 417, 420, 432, 435, 437, 454, 460, 477, 491, 521, 530, 544, 550, 573, 593, 612, 620], "L": [61, 64, 115, 116, 121, 121, 129, 137, 140, 147, 150, 151, 156, 168, 174, 175, 179, 182, 183, 199, 214, 234, 239, 242, 247, 248, 253, 255, 256, 268, 279, 302, 309, 333, 336, 339, 340, 356, 370, 377, 378, 388, 389, 396, 401, 438, 443, 452, 457, 460, 462, 477, 480, 489, 493, 498, 505, 536, 549, 551, 553, 556, 560], "A": [64, 64, 114, 114, 118, 118, 134, 138, 141, 147, 147, 153, 153, 156, 177, 178, 178, 182, 182, 194, 212, 241, 244, 244, 252, 252, 253, 253, 263, 266, 266, 302, 311, 348, 348, 351, 351, 357, 364, 364, 370, 370, 378, 402, 409, 433, 433, 440, 440, 475, 485, 485, 485, 486, 486, 495, 511, 534, 546, 551, 551, 559, 559]}, "dispersion_cm-1": {"(ζ, 0, 0)": {"ζ = 0": [0, 0, 0, 47, 81, 83, 91, 91, 99, 99, 105, 109, 116, 126, 127, 135, 146, 150, 151, 186, 188, 191, 203, 220, 221, 228, 251, 258, 277, 279, 282, 284, 284, 302, 305, 340, 340, 340, 351, 360, 364, 374, 374, 382, 382, 383, 396, 414, 432, 432, 439, 446, 465, 492, 492, 518, 531, 541, 550, 574, 595, 612, 618], "ζ = 1/4*": [28, 30, 47, 56, 75, 81, 86, 88, 95, 102, 105, 114, 115, 129, 133, 139, 144, 146, 149, 172, 188, 190, 199, 207, 220, 240, 247, 262, 269, 277, 284, 286, 292, 300, 309, 338, 342, 343, 346, 355, 363, 371, 374, 377, 383, 385, 406, 420, 432, 433, 438, 447, 465, 484, 492, 520, 530, 543, 550, 574, 594, 612, 619], "ζ = 1/2": [42, 54, 56, 58, 67, 83, 83, 95, 103, 105, 110, 110, 112, 119, 133, 137, 147, 149, 149, 164, 179, 186, 196, 203, 227, 233, 250, 265, 268, 275, 284, 289, 296, 297, 313, 338, 341, 343, 344, 351, 363, 368, 374, 375, 383, 388, 417, 420, 432, 435, 437, 454, 460, 477, 491, 521, 530, 544, 550, 573, 593, 612, 620]}, "(ζ, ζ, 0)": {"ζ = 0": [0, 0, 0, 47, 81, 83, 91, 91, 99, 99, 105, 109, 116, 126, 127, 135, 146, 150, 151, 186, 188, 191, 203, 220, 221, 228, 251, 258, 277, 279, 282, 284, 284, 302, 305, 340, 340, 340, 351, 360, 364, 374, 374, 382, 382, 383, 396, 414, 432, 432, 439, 446, 465, 492, 492, 518, 531, 541, 550, 574, 595, 612, 618], "ζ = 1/3*": [42, 59, 62, 64, 65, 69, 76, 100, 108, 110, 110, 114, 119, 122, 123, 143, 144, 147, 148, 149, 177, 193, 195, 200, 236, 239, 254, 254, 262, 272, 284, 290, 296, 309, 309, 338, 340, 343, 345, 347, 365, 366, 370, 375, 383, 398, 417, 418, 433, 435, 436, 458, 460, 469, 493, 522, 530, 546, 549, 572, 594, 613, 619], "ζ = 1/2": [42, 54, 56, 58, 67, 83, 83, 95, 103, 105, 110, 110, 112, 119, 133, 137, 147, 149, 149, 164, 179, 186, 196, 203, 227, 233, 250, 265, 268, 275, 284, 289, 296, 297, 313, 338, 341, 343, 344, 351, 363, 368, 374, 375, 383, 388, 417, 420, 432, 435, 437, 454, 460, 477, 491, 521, 530, 544, 550, 573, 593, 612, 620]}, "(0, 0, ζ)": {"ζ = 0": [0, 0, 0, 50, 81, 81, 91, 91, 99, 99, 105, 109, 116, 126, 126, 135, 135, 146, 150, 186, 186, 191, 203, 220, 220, 228, 251, 251, 277, 277, 282, 282, 284, 284, 331, 340, 340, 349, 351, 351, 360, 374, 374, 382, 383, 383, 396, 431, 432, 432, 446, 446, 465, 492, 492, 518, 531, 550, 550, 572, 595, 612, 612], "ζ = 1/4": [62, 62, 89, 89, 112, 117, 120, 120, 128, 128, 130, 143, 143, 150, 153, 170, 170, 176, 189, 195, 195, 216, 218, 218, 232, 235, 235, 248, 262, 262, 272, 272, 309, 330, 330, 343, 343, 353, 365, 365, 370, 389, 389, 394, 404, 404, 434, 438, 438, 449, 462, 462, 468, 493, 493, 502, 511, 548, 548, 560, 576, 585, 585], "ζ = 1/2": [64, 64, 114, 114, 118, 118, 134, 138, 141, 147, 147, 153, 153, 156, 177, 178, 178, 182, 182, 194, 212, 241, 244, 244, 252, 252, 253, 253, 263, 266, 266, 302, 311, 348, 348, 351, 351, 357, 364, 364, 370, 370, 378, 402, 409, 433, 433, 440, 440, 475, 485, 485, 485, 486, 486, 495, 511, 534, 546, 551, 551, 559, 559]}}, "density_of_states": {"bin_width_cm-1": 40, "percent_of_modes": [0, 4, 8, 12, 9, 6, 8, 4, 9, 9, 6, 7, 7, 5, 4, 1]}, "mean_frequency_cm-1": 303, "mean_frequency_by_element_cm-1": {"Ba": 104, "Ca": 225, "In": 174, "O": 396}, "debye_temperature_of_the_mean_frequency_K": 581, "widest_gap_cm-1": 0, "zero_point_energy_meV_per_atom": 56.3, "vibrational_free_energy_meV_per_atom": {"50 K": 56, "100 K": 54, "200 K": 44, "298 K": 25, "600 K": -70, "1000 K": -254}, "vibrational_entropy_J_per_K_mol_atoms": {"50 K": 1.5, "100 K": 5.6, "200 K": 14.5, "298 K": 22.0, "600 K": 37.6, "1000 K": 49.9}, "isochoric_heat_capacity_J_per_K_mol_atoms": {"50 K": 3.3, "100 K": 9.0, "200 K": 16.8, "298 K": 20.4, "600 K": 23.6, "1000 K": 24.5}, "isochoric_specific_heat_at_298_K_J_per_g_K": 0.391, "mean_on_site_force_constant_N_per_m": {"Ba": 109, "Ca": 133, "In": 260, "O": 162}, "rms_displacement_along_one_axis_at_298_K_Å": {"Ba": 0.092, "Ca": 0.079, "In": 0.064, "O": 0.08}, "rms_displacement_along_one_axis_at_0_K_Å": {"Ba": 0.038, "Ca": 0.046, "In": 0.032, "O": 0.056}, "rms_displacement_by_axis_at_298_K_Å": {"Ba": {"c": 0.084, "perpendicular to c": 0.095}, "Ca": {"c": 0.071, "perpendicular to c": 0.082}, "In": {"c": 0.061, "perpendicular to c": 0.066}, "O": {"c": 0.074, "perpendicular to c": 0.083}}}, "structure": {"cell": {"a": 9.907, "c": 3.249}, "sites": [["Ba", "1a", 0, 0, 0], ["Ca", "1c", "1/3", "2/3", 0], ["Ca", "1f", "2/3", "1/3", 0.5], ["In", "3j", 0.005, 0.3531, 0], ["In", "3k", 0.3525, 0.3482, 0.5], ["O", "3j", 0.1126, 0.8019, 0], ["O", "3j", 0.5316, 0.3975, 0], ["O", "3k", 0.1304, 0.5285, 0.5], ["O", "3k", 0.2859, 0.1017, 0.5]], "relaxed_in": "r²SCAN", "starting_structure": "a calculated one from the Materials Project"}, "ground_state": {"method": "r²SCAN", "program": "dft", "energy_above_hull_meV_per_atom": 0, "magnetic_order": "none"}, "notes_on_the_results": {"notes": ["The zone's boundary is listed only where a wave doubles the cell. The softest mode there has 94% of its kinetic energy on Ba, and moves the atoms mostly along c. Ba moves furthest.", "The spectrum has no gap wider than 6 cm⁻¹.", "The remaining notes are on the crystal's structure and ground state.", "The crystal's relaxation began in space group P3 with 21 atoms in the primitive cell, and ended within 0.03 Å of the higher symmetry of space group P-6."]}, "run_times": {"this_property": ["r²SCAN single point (21 atoms, 144 k-points): 34 s on 4 vCPUs (AMD EPYC).", "r²SCAN single point, 158 runs: from 21 s (21 atoms, 144 k-points) to 3.2 min (42 atoms, 72 k-points) on 16 vCPUs (Intel Xeon), summing to 3.1 h.", "r²SCAN DFPT permittivity and Born charges with their ground state (21 atoms, 81 k-points, further k-points of its own for the field's response): 4 s on one H100 GPU.", "phonopy, phonon spectrum and thermal properties from given force constants (21 atoms): 14 s on 4 vCPUs (Intel Xeon).", "phonopy, phonon density of states from given force constants (21 atoms): 6 s on 4 vCPUs (Intel Xeon).", "phonopy, phonon dispersion from given force constants (21 atoms): 2 s on 4 vCPUs (Intel Xeon).", "Together these used 49 vCPU-hours and 4 s of an H100."]}}